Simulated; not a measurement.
{"formula": "CoRhTeO6", "space_group": "P-31c", "property": "magnetic ordering temperature, exchange couplings and magnons", "method": {"name": "r²SCAN linear response, with a classical Monte Carlo", "program": "The DFT code and UppASD 6.0.2"}, "notes": ["These values belong to the calculated collinear order, which may well not be the real one, and another order would have others.", "The spins are turned slightly, with all the electrons free to relax, and the energy is mapped on E = −Σ J e·e over pairs of unit vectors, so a positive J favours parallel spins.", "The response leaves out the U with which the crystal was relaxed.", "The Curie–Weiss temperature is much rougher than an ordering temperature, and can have the wrong sign where couplings compete.", "A coupling's neighbours are the number of such pairs that an atom of its first site has, on average.", "The values leave out spin–orbit coupling.", "The remaining notes are on the crystal's structure and ground state.", "The magnetic orders were compared without spin–orbit coupling, which is strong on Rh, and can change which is lowest.", "r²SCAN+U can choose the wrong magnetic order, or give one to a crystal that really has none."], "caution": "Some of these results are doubtful; see the notes after them.", "structure": {"cell": {"a": 5.115, "c": 8.774}, "sites": [["Co", "2b", 0, 0, 0], ["Rh", "2c", "1/3", "2/3", 0.25], ["Te", "2d", "2/3", "1/3", 0.25], ["O", "12i", 0.0064, 0.3516, 0.6313]], "relaxed_in": "r²SCAN+U (U = 2.3 eV on Co)", "starting_structure": "a calculated one from the Alexandria database"}, "values": {"curie_temperature_K": 45, "mean_field_temperature_K": 58, "curie_weiss_temperature_K": 58, "model_keeps_the_order": true, "magnon_bandwidth_meV": 13, "spin_wave_stiffness_meV_Å2": 50, "exchange_stiffness_pJ_per_m": 0.81, "mean_spins_with_what_they_induce_μB": {"Co": 4.0}, "chief_couplings": [{"pair": "Co–Co", "distance_Å": 4.39, "neighbours": 2, "J_meV": 4.1}, {"pair": "Co–Co", "distance_Å": 5.11, "neighbours": 6, "J_meV": 0.76}, {"pair": "Co–Co", "distance_Å": 6.74, "neighbours": 6, "J_meV": -0.28}, {"pair": "Co–Co", "distance_Å": 6.74, "neighbours": 6, "J_meV": 0.11}, {"pair": "Co–Co", "distance_Å": 8.86, "neighbours": 6, "J_meV": 0.16}, {"pair": "Co–Co", "distance_Å": 10.23, "neighbours": 6, "J_meV": 0.12}, {"pair": "Co–Co", "distance_Å": 11.13, "neighbours": 12, "J_meV": 0.06}]}, "ground_state": {"method": "r²SCAN+U", "program": "dft", "energy_above_hull_meV_per_atom": 64, "magnetic_order": "ferromagnetic", "kind_of_order_is_decided_in_this_method": false}, "notes_on_the_results": {"notes": ["An oxide or a halide without a gap is often a false metal, whose couplings can be far from the real crystal's.", "In this calculation it is a metal. The moments on Rh (0.44 μB) and O (0.12 μB) count as induced, and not as spins. Induced moments are by Hirshfeld's partitioning.", "All of one atom's couplings add up to: Co +15.1 meV. The model fades them out between 12 and 24 Å, and each sum is of the faded ones, though the chief couplings are given whole.", "In the model this order is stable against every small turn, so no spiral, canting or other order lies lower.", "The magnons are from linear spin-wave theory without anisotropy. The higher magnons would be broadened by the electrons' spin flips.", "The response is on a k-mesh of 500 points, with a smearing of 0.1 eV.", "A metal's distant couplings converge slowly. In our test on 142 metals of up to 16 atoms, by the force theorem, a k-mesh 1.5 times as fine, with the couplings faded out by 36 Å, changed the mean-field temperature by a median 1%. It changed those stiffnesses and magnon speeds that we would give as values by a median 3%, and one in ten by over 14%, and it reversed the order's stability against small turns in 9 of the metals.", "The remaining notes are on the crystal's structure and ground state.", "The magnetic order is undecided, since the lowest states are too close to rank with confidence.", "The crystal comes out as a metal with its U, which suits insulators: a U favours moments, and an order of charges or orbitals that would open a gap can be missed."]}, "run_times": {"this_property": ["r²SCAN single point (18 atoms, 75 k-points, spin-polarised, light settings): 87 s on 4 vCPUs (AMD EPYC).", "r²SCAN single point with exchange couplings (18 atoms, 500 k-points, spin-polarised): 27 min on 16 vCPUs (Intel Xeon).", "UppASD, classical Heisenberg Monte Carlo temperature scan with the model's ground state and spin waves (2 spins and 610 couplings per cell, supercells of some thousands of spins): 3.2 min on 2 vCPUs (AMD EPYC).", "Together these used 7.4 vCPU-hours."]}}